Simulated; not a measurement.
{"formula": "NaI3O8", "space_group": "P-4", "property": "point defect", "of": {"defect": "Mg on Na's site", "site": ["Na", "1c", 0.5, 0.5, 0]}, "method": {"name": "r²SCAN supercell at one k-point, searched from several starting structures in PBEsol, corrected for its size, and set against HSE06's band edges", "program": "VASP 6.6.1, with our DFT code for the band edges and the permittivity, and pydefect 0.10.1 for the correction"}, "notes": ["Charges from +1 to −1 were calculated, in a supercell of 48 atoms whose images lie 10.0 Å apart. There, at one mean-value k-point, away from Γ, VASP relaxed twelve defect structures with PBEsol, and then, with r²SCAN, the best at each charge that the defect held. A relaxation stops, often at its first step in the second functional, once it is predicted to gain under 4 meV more in the first or 8 meV in the second, and that gain is counted. One that runs out of steps may have up to 50 meV left. The size correction (after Kumagai and Oba) uses a static permittivity of 7.1 to 17.6 by axis. Of two sites it is on the one that is lowest at a charge of +1, by 0.08 eV in PBEsol. Its other charges were started only there, and on another site its levels may differ.", "This Mg has its usual valence at a charge of +1, so at −1 the last electrons may be trapped on the host's atoms beside it, or lie in its own 3s shell. Only the nearest neighbours are listed, so longer bonds may be left out. HSE06 often makes so wide a gap too narrow, by a few tenths of an eV or, in the widest, by over 2 eV, so levels may lie further from one edge or both than is given, and one just inside the true gap may be missed. The edges' error also passes into the formation energies of charged states, and of those with a shallow or localised carrier.", "The remaining notes are on the crystal's structure and ground state.", "The gap in r²SCAN is typically 20 to 30% too narrow, by our tests."], "values": {"host_band_gap_eV": 4.65, "stable_charges": [1, -1], "transition_levels": [{"charges": "+1/-1", "above_valence_band_eV": 2.71, "below_conduction_band_eV": 1.94}], "formation_energy_with_fermi_level_at_valence_band_top_eV": {"+1": -1.03, "0": 2.28, "-1": 4.38}, "formation_energy_with_fermi_level_in_mid_gap_eV": 1.29, "growth_for_these_energies": {"chemical_potentials_from_elements_at_0_K_eV": {"Mg": -7.07, "Na": -3.91}, "in_equilibrium_with": ["solid NaIO₃ from the Materials Project", "solid Mg(IO₃)₂ from the Materials Project"]}}, "structure": {"cell": {"a": 8.15, "c": 5.766}, "sites": [["Na", "1a", 0, 0, 0], ["Na", "1c", 0.5, 0.5, 0], ["I", "2g", 0, 0.5, 0.1059], ["I", "4h", 0.23, 0.2482, 0.613], ["O", "4h", 0.0133, 0.2257, 0.6583], ["O", "4h", 0.0891, 0.7343, 0.1412], ["O", "4h", 0.1675, 0.4472, 0.3017], ["O", "4h", 0.2682, 0.4272, 0.7873]], "relaxed_in": "r²SCAN", "starting_structure": "a calculated one from the Materials Project"}, "ground_state": {"method": "r²SCAN", "program": "our DFT code", "energy_above_hull_meV_per_atom": 0, "magnetic_order": "none"}, "notes_on_the_results": {"notes": ["Aligned by the mean electrostatic potential, HSE06's valence-band top lies 0.65 eV below r²SCAN's, and its conduction-band bottom 0.29 eV above r²SCAN's, whose gap is 3.72 eV with the supercell's settings. These values leave out spin–orbit coupling, which narrows the ground state's gap by 0.09 eV. Unless it is said below, a deep level stays put while those edges move, so its depth changes by that edge's shift.", "The level (+1/−1) takes more than one electron at once (negative U), and there the charge 0 lies 0.60 eV higher.", "At a charge of +1, it has 4 O at 2.01 Å, where Na had 4 O at 2.33 Å. At a charge of −1, it has 4 O at 1.99 to 2.03 Å, where Na had 4 O at 2.33 Å, and lies 0.4 Å off the site, and one O atom has moved 1.3 Å towards the defect's site.", "By these energies the crystal can't form from I₂ and O₂ at 1000 K and 1 bar (−1.06 eV for I and −1.10 eV for O), so the growth that needs the least of those gases is taken, whether or not it is the best.", "With the Fermi level less than 1.03 eV above the valence-band top, or less than 0.26 eV below the conduction-band bottom, its energy is below zero, so it would form until it had pushed the Fermi level back."], "on_the_method": {"known_error": "Twenty donors' levels were 0.15 eV from measured ones on average, but the seven deeper than 0.1 eV were 0.4 off and the worst 1.4; formation energies were 0.5 eV off for Schottky and Frenkel pairs, nearly all in halides, and a like calculation of neutral oxygen vacancies was 0.8 eV off."}}, "run_times": {"this_property": ["Our DFT code, r²SCAN single point (24 atoms, 24 k-points): 20 s on 4 vCPUs (Intel Xeon).", "Our DFT code, HSE06 single point with band energies (24 atoms, 16 k-points, bands at 2 k-points): 1.9 min on 16 vCPUs (AMD EPYC).", "Our DFT code, r²SCAN single point with band energies (24 atoms, 54 k-points, bands at 4 k-points): 25 s on 4 vCPUs (AMD EPYC).", "Our DFT code, r²SCAN DFPT Γ-point phonons, permittivity and Born charges with their ground state (24 atoms, 24 k-points, 96-point k-mesh for the field's response in a reduced basis): 22 min on 16 vCPUs (Intel Xeon).", "pydefect, finite-size charge corrections, 11 runs: 1 to 4 s each on 4 vCPUs, summing to 19 s.", "Its runs, timed or not, include those on the perfect crystal, and any on an element, but not those behind its hull of competing phases."]}}